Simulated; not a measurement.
{"formula": "HgZnSe2", "space_group": "P-4m2", "property": "lattice thermal conductivity", "of": {"temperature_K": 600}, "method": {"name": "the phonons' Boltzmann equation with three-phonon, four-phonon and isotope scattering, and wave-like tunnelling between branches, on forces from r²SCAN+rVV10", "program": "The DFT code, phono3py 4.13 and FourPhonon 1.3, with our own scripts for the force constants", "known_error": "In our tests near 300 K, some in PBEsol, crystals that were too anharmonic for this method or had imaginary modes came out at 0.3 to 4 times the measured value."}, "notes": ["Hg and Zn are ordered here on sites with like surroundings, over which a real sample may mix them at random. The conductivity is the ordered model's. Scattering by disorder is left out, so the disordered alloy's may be several times lower, above all where it mixes unlike masses.", "Wavevectors q are in the reciprocal axes of the conventional cell.", "The values leave out spin–orbit coupling."], "caution": "Some of these results are doubtful; see the notes after them.", "structure": {"cell": {"a": 4.135, "c": 5.965}, "sites": [["Hg", "1a", 0, 0, 0], ["Zn", "1c", 0.5, 0.5, 0.5], ["Se", "2g", 0, 0.5, 0.2772]], "relaxed_in": "r²SCAN+rVV10", "starting_structure": "a calculated one from the Open Quantum Materials Database"}, "values": {"conductivity_W_per_m_K": null}, "ground_state": {"method": "r²SCAN+rVV10", "program": "dft", "energy_above_hull_meV_per_atom": 27, "magnetic_order": "none"}, "notes_on_the_results": {"notes": ["The conductivity isn't settled, since in displacements as large as thermal motion's at 600 K the cubic forces are 33.0% of the harmonic ones, and we trust force constants of the lattice at rest only up to 30%. The fitted force constants give no imaginary phonon.", "Its phonons' widths are on average 13.1% of their frequencies, where we trust this perturbation theory only up to 8%. Without four-phonon scattering, whose calculated rates are unsure once they are so high, the mean width would be 7.7%. The solution itself came to 0.62 W/(m K), as a mean over directions. That and the figures below may be far off, and count as no values. In our tests, crystals that were too anharmonic mostly came out at 0.4 to 0.9 times their measured conductivities, but CuI at 4 times. The force constants were fitted to the forces in 128 randomly displaced supercells, with Born charges found by perturbation theory with r²SCAN.", "By direction, the solution came to 0.74 W/(m K) in the plane of a and b, and 0.40 along c.", "The heat capacity is 1.61 MJ/(m³ K). In displacements as large as classical thermal motion's, the cubic forces are 33% of the harmonic ones. The strongest bonds set that figure, which says little of a loosely held atom. Over all the modes, most of which carry little heat, the phonons' widths are on average 13.1% of their frequencies, and would be 7.7% without four-phonon scattering. Four-phonon collisions make 49% of the scattering of those that carry the heat.", "Half of the heat is carried by phonons below 52 cm⁻¹, and nine tenths below 108, in a spectrum that reaches 223. Half is carried by free paths of over 3.0 nm, in modes that hold 3.6% of the heat capacity. Half is carried by phonons that are faster than 1.7 km/s, and half by those that live longer than 1.6 ps. These medians follow whichever modes still carry the heat, so more scattering can raise them.", "By frequency, in steps of 20 cm⁻¹ from zero, the shares of the heat are 21, 18, 22, 15, 11, 7 and 2%, with 4% above 140. By branch, counted from the lowest at each wavevector, the first 6 carry 10, 22, 8, 24, 30 and 2%, and the other 6 together 4%.", "These are the 8 modes with the largest shares of the heat on this mesh of 3,757 wavevectors, each with its number of equivalent wavevectors, its frequency, speed and lifetime, and their joint share: branch 2 at q = (1/17, 0, 0), ×4, 10 cm⁻¹, 2.1 km/s, 47 ps, 3.8%; branch 1 at q = (1/17, 0, 0), ×4, 6 cm⁻¹, 1.2 km/s, 100 ps, 2.5%; branch 2 at q = (1/17, 0, 1/13), ×8, 9 cm⁻¹, 1.4 km/s, 28 ps, 1.5%; branch 3 at q = (1/17, 0, 0), ×4, 16 cm⁻¹, 3.1 km/s, 6.7 ps, 1.2%; branch 2 at q = (2/17, 0, 1/13), ×8, 16 cm⁻¹, 1.9 km/s, 13 ps, 1.1%; branch 1 at q = (1/17, 0, 1/13), ×8, 9 cm⁻¹, 1.2 km/s, 25 ps, 1.1%; branch 3 at q = (0, 0, 1/13), ×2, 15 cm⁻¹, 3.4 km/s, 11 ps, 1.0%; branch 2 at q = (1/17, 1/17, 0), ×4, 13 cm⁻¹, 1.7 km/s, 21 ps, 0.9%. The modes nearest Γ also stand for the longer waves that the mesh misses, so their shares, and those of the lowest frequencies, depend on the mesh. The four-phonon rates are sampled at random, so the lifetime and share of a mode that is scattered mostly that way can be far off.", "It would be 108% higher without four-phonon scattering, the same with one isotope of each element, and 1% lower by relaxation times, which treat every collision as resisting the flow. The rise without four-phonon scattering is more than those collisions' share suggests, partly since it rests on modes with little other scattering, which are sampled coarsely. Tunnelling between modes gives 24% of it, or 0.15 W/(m K), which is left out of the shares of the heat above. Our own correction for the longest sound waves, which phono3py's mesh samples poorly, gives 5% of the conductivity. In grains of 100 nm, whose walls scatter every phonon, it is 0.58 W/(m K), or 94% as much. That includes 0.15 W/(m K) of tunnelling, which was calculated again with the walls' scattering added to the modes' widths. Of the heat in those grains, tunnelling aside, half is carried below 55 cm⁻¹ and nine tenths below 112, and the lowest three branches carry 36%. With tunnelling, the conductivity within such a grain is 0.69 W/(m K) along a, 0.69 along b and 0.37 along c. Tunnelling isn't calculated again for the mean values without four-phonon scattering and with one isotope of each element, but is held at 0.15 W/(m K).", "By the fitted force constants, the lowest optical mode at Γ is 28 cm⁻¹, moving the atoms mostly perpendicular to c, with 38% of its kinetic energy on Hg, 32% on Zn and 31% on Se; and the lowest mode of the waves that double the cell, at R, is 18 cm⁻¹, moving the atoms mostly perpendicular to c, with 84% of its kinetic energy on Hg and 16% on Se. Under 40 cm⁻¹ the fit can be off by tens of cm⁻¹, and can hide a weak instability. A mode can be low because its atoms are heavy, so these shares needn't show which atom is held most loosely.", "At 600 K its phonons are strongly damped. Heat then also shifts their frequencies, which is left out, and can change the value by a third or more.", "A separate calculation of its harmonic spectrum, by frozen waves, found no imaginary mode at its own wavevectors.", "The remaining notes are on the crystal's structure and ground state.", "Another structure of this formula, one from Alexandria in space group I-42d, lies 11 meV per atom below the crystal.", "In r²SCAN+rVV10, a gap as narrow as this crystal's is often half the real one, or less."]}, "run_times": {"this_property": ["Drawing of randomly displaced supercells: 1 s on 4 vCPUs (Intel Xeon).", "r²SCAN+rVV10 single point, 130 runs: from 8 s (16 atoms, 36 k-points) to 61 s (32 atoms, 81 k-points) on 16 vCPUs, summing to 44 min.", "r²SCAN+rVV10 single point, 2 runs (16 atoms, 3×3×3 k-mesh): 19 to 20 s each on 4 vCPUs (AMD EPYC).", "r²SCAN DFPT permittivity and Born charges with their ground state (4 atoms, 392 k-points, further k-points of its own for the field's response): 52 s on 4 vCPUs (AMD EPYC).", "phono3py and FourPhonon, phonon Boltzmann transport with three-phonon scattering and randomly sampled four-phonon processes, after a fit of force constants to given forces (4 atoms, 3,757 three-phonon q-points): 2.4 min on 16 vCPUs (AMD EPYC).", "Together these used 12 vCPU-hours."]}}